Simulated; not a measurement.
{"formula": "SrZnIn2", "space_group": "Cmcm", "property": "Bader charges", "method": {"name": "r²SCAN, with Bader's analysis of the density", "program": "our DFT code", "known_error": "In our tests on over 100 crystals, our DFT code's and VASP's mean charges of an element differed by 0.01 e in the median, and by about 0.3 e at most, in perchlorates, where our DFT code's match a calculation with all the electrons."}, "notes": ["Sites are numbered by element in the order of the structure's list, and are given only where an element's atoms differ by 0.05 e or more.", "A Bader charge is not an oxidation state: in a salt it's usually smaller, and in an alloy it also counts how the atoms share the space.", "Our own script averages the atoms' charges, and gives any maximum of the density on a bond between two like atoms of a non-metal or metalloid to those atoms.", "Electrons between the atoms, as in an electride, count as an atom's unless the density has a maximum there."], "structure": {"cell": {"a": 4.416, "b": 20.328, "c": 4.727}, "sites": [["Sr", "4c", 0, 0.11, 0.25], ["Zn", "4c", 0, 0.331, 0.25], ["In", "4c", 0, 0.4627, 0.25], ["In", "4c", 0, 0.7478, 0.25]], "relaxed_in": "r²SCAN", "starting_structure": "a calculated one from the Alexandria database"}, "values": {"mean_charges_e": {"Sr": 1.38, "Zn": -0.44, "In": -0.47}, "charges_of_unlike_sites_e": {"In1": -0.65, "In2": -0.28}, "mean_basin_volumes_Å3": {"Sr": 21.1, "Zn": 22.3, "In": 31.4}}, "ground_state": {"method": "r²SCAN", "program": "our DFT code", "energy_above_hull_meV_per_atom": 46, "magnetic_order": "none"}, "run_times": {"this_property": ["Our DFT code, r²SCAN single point with Bader charges (8 atoms, 432 k-points): 54 s on 4 vCPUs (AMD EPYC)."]}}